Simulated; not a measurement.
{"material": "A free film of monoclinic (P2₁/c) Hf0.5Zr0.5O2 with (100) faces, 6 layers of cations thick, at its crystal's own lattice, with 1 × (O replaced by 2 Cl) on each face of the cell", "series": [], "method": "Plane-wave PAW DFT in VASP 6.6.1, with static nuclei and a 600 eV cutoff, on a neutral periodic film of Hf6Zr6O22Cl4 with 14 Å of vacuum and a dipole correction. It was cut from the crystal's r²SCAN+rVV10 structure (indexed on a cell of 5.107, 5.209 and 5.268 Å at 90.0°, 99.2° and 90.0°), with a face of 5.209 × 5.268 Å at 90.0°. Hf and Zr fill alternate planes, which cross the film. Energies are on a 2×2 k-mesh that is shifted off Γ. Levels are on a 2×2 one with Γ, which can miss a band's edge, and so are HSE06's energies, as differences from r²SCAN+rVV10's. One-shot HSE06 is HSE06's energy and levels on r²SCAN+rVV10's orbitals, without self-consistency. There is no vibrational energy, substrate or electrode. The learned potential PET-MAD, with an electrostatic term of ours, relaxed 429 arrangements of a face on 1 cut of the crystal, with the inside held, and then 44 whole films. It also relaxed 20 starts made from the forms that like films take at another thickness or strain, in a smaller cell or in a like compound, or from its own with Hf and Zr exchanged. This film comes from such a start. With steps from PET-MAD, r²SCAN+rVV10 relaxed 4 structures, and this is the lowest that keeps the phase. The others ended +0.19, +0.20 and +0.22 eV from it. No larger cell was searched, and no other phase unless this film or a like one fell into it. Every atom was free, with no symmetry. The other functionals' values are single points on that structure and on its crystal's. By our own marks, a film keeps its phase if at most a twentieth of its middle layers' bonds break, as few are new, and as vectors they lie within 0.42 Å of the crystal's on average. A bond that moves by over 1.2 Å counts as broken.", "known_errors": ["We have no measured energy for this sort of ending.", "The crystals' ionisation energies in HSE06, one-shot or self-consistent, against 9 from photoemission on oxides and GaN: 7% off on average (our mark is 10%), and 3 are too large in size; the changes between them are 71% off (mark 50%), and 24 of 27 go the right way. This missed our marks.", "A search with twice the effort, from another seed, found a lower form, by over 0.02 J/m², in 3 of 34 films with an ending or moved ions that keep their phase. The largest gain was 0.09 J/m², or 8% of their mean surface energy.", "The records give the forms so found, but a film with no such start may have missed as much.", "In PBEsol, Quantum ESPRESSO's energies for each area differ from VASP's by 1.1% on average, in 82 of our bare films.", "On average over the 306 of our bare Hf0.5Zr0.5O2 films that had both, one-shot HSE06 differs from self-consistent HSE06 by 0.2% in the energy for each area, +0.05 eV (+0.6%) in the ionisation energy and +0.13 eV (+2.4%) in the gap."], "thickness_at_the_crystal's_density_nm": 1.51, "r²SCAN+rVV10_phase": "Of the 44 bonds that its middle has as cut, it has broken 0, and it has made 0 new. As vectors they lie 0.04 Å from the crystal's. The coordination there is 6.7. So it keeps its phase.", "energies": {"about": "The film's energy over that of its crystal and the gases, for the area of its two faces, so it's their mean. The cell takes up 4 HCl and gives off 2 H2O, as free molecules at 0 K.", "surface_energy_J_per_m2": {"spread_as_percent_of_the_main_value": 15}, "the_compound's_usual_phase": "monoclinic (P2₁/c)", "the_film's_energy_over_that_phase's_crystal_and_the_gases_meV_per_cation": {"r²SCAN+rVV10": 305.9, "r²SCAN": 279.3, "PBEsol": 265.2, "LDA": 279.5, "one-shot HSE06": 260.2, "HSE06": 259.2}, "coverage": "3.64 × (O replaced by 2 Cl) per nm²", "energy_of_the_change_from_the_bare_film_eV": {"for": "each (O replaced by 2 Cl)", "r²SCAN+rVV10": -1.7, "r²SCAN": -1.468, "PBEsol": -1.315, "LDA": -1.607, "one-shot HSE06": -1.381, "HSE06": -1.381, "methods_agree_on_the_sign": "yes"}}, "r²SCAN+rVV10_stress": {"about": "The film's stress beyond its crystal's, as the mean of its two faces. It's positive where a face would shrink, and x is along the cell's first axis.", "surface_stress_N_per_m": {"xx": -1.16, "yy": -3.17, "xy": 0.01}}, "levels_eV": {"the_top's_vacuum_over_the_bottom's": {"r²SCAN+rVV10": 0.0, "r²SCAN": 0.0, "PBEsol": 0.0, "LDA": 0.0, "HSE06": 0.0}, "about_the_edges": "Against the vacuum beside each face. The film's own edges are its last filled and first empty levels, wherever in the film they lie. The crystal's edges are those of the bulk, placed by the mean potential at the middle layers' cations, so they leave out surface states and confinement.", "the_film's_own_edges": {"r²SCAN+rVV10": {"top": {"ionisation_energy": 7.84, "electron_affinity": 4.04}, "bottom": {"ionisation_energy": 7.84, "electron_affinity": 4.04}, "gap": 3.8}, "one-shot HSE06": {"top": {"ionisation_energy": 8.54, "electron_affinity": 3.61}, "bottom": {"ionisation_energy": 8.54, "electron_affinity": 3.61}, "gap": 4.93}, "HSE06": {"top": {"ionisation_energy": 8.49, "electron_affinity": 3.68}, "bottom": {"ionisation_energy": 8.49, "electron_affinity": 3.68}, "gap": 4.81}}, "the_crystal's_edges": {"r²SCAN+rVV10": {"top": {"ionisation_energy": 8.22, "electron_affinity": 3.95}, "bottom": {"ionisation_energy": 8.22, "electron_affinity": 3.95}, "gap": 4.27}, "one-shot HSE06": {"top": {"ionisation_energy": 8.95, "electron_affinity": 3.5}, "bottom": {"ionisation_energy": 8.95, "electron_affinity": 3.5}, "gap": 5.45}, "HSE06": {"top": {"ionisation_energy": 8.93, "electron_affinity": 3.58}, "bottom": {"ionisation_energy": 8.93, "electron_affinity": 3.58}, "gap": 5.35}}, "change_in_the_crystal's_ionisation_energy_from_the_bare_film_as_the_faces'_mean": {"r²SCAN+rVV10": 0.39, "one-shot HSE06": 0.39, "HSE06": 0.36, "methods_agree_on_the_sign": "yes"}}, "r²SCAN+rVV10_structure": {"about": "Coordinations are Hoppe's effective ones, with their weighted bond lengths. An anion's charge is Bader's, with its hydrogens'. A face's anions are those down to 1.2 Å under its outer layer of cations.", "space_group_within_0.05_A": "P2_1", "its_cut_leaves_two_like_faces": true, "the_crystal": {"coordination": 6.7, "bond_A": 2.134, "bader_charge_e": 2.66, "anions": ["4 O on 3 cations at 2.09 Å, -1.31 e", "4 O on 4 cations at 2.20 Å, -1.36 e"]}, "layers_of_cations_from_the_top": {"coordination": [5.5, 6.7, 6.7, 6.7, 6.7, 5.5], "bond_A": [2.155, 2.14, 2.134, 2.134, 2.14, 2.155], "bader_charge_e": [2.57, 2.66, 2.66, 2.66, 2.66, 2.57]}, "spacings_between_them_A": [2.745, 2.256, 2.786, 2.256, 2.745], "their_changes_from_the_crystal's_percent": [-1.6, 0.2, -0.2, 0.2, -1.7], "each_face's_anions_and_any_foreign_ones_inside": {"top": ["2 Cl on 2 cations at 2.59 Å, -0.68 e", "1 O on 2 cations at 1.92 Å, -1.18 e", "2 O on 3 cations at 2.10 Å, -1.32 e"], "bottom": ["2 Cl on 2 cations at 2.59 Å, -0.68 e", "1 O on 2 cations at 1.92 Å, -1.18 e", "2 O on 3 cations at 2.10 Å, -1.32 e"]}, "cell_A": [[5.209, 0.0, 0.0], [0.0, 5.268, 0.0], [0.0, 0.0, 30.7]], "fractional_positions": {"Cl": "0.2489 0.8634 0.7724; 0.8302 0.3815 0.7585; 0.3296 0.2609 0.2415; 0.7488 0.7789 0.2276", "O": "0.7175 0.8745 0.7207; 0.3551 0.2558 0.6813; 0.1673 0.7528 0.6761; 0.6539 0.6018 0.6496; 0.8619 0.1164 0.6484; 0.2644 0.0090 0.5908; 0.2425 0.5036 0.5908; 0.7584 0.4800 0.5731; 0.7440 0.9836 0.5731; 0.1518 0.8939 0.5132; 0.3414 0.3939 0.5119; 0.8415 0.2482 0.4881; 0.6518 0.7481 0.4868; 0.2440 0.6584 0.4269; 0.2583 0.1621 0.4269; 0.7424 0.1384 0.4092; 0.7643 0.6331 0.4091; 0.3618 0.5253 0.3516; 0.1534 0.0401 0.3505; 0.6672 0.8892 0.3240; 0.8554 0.3864 0.3186; 0.2179 0.7682 0.2793", "Zr": "0.4788 0.6109 0.7092; 0.9631 0.7529 0.6172; 0.4627 0.7375 0.5452; 0.9626 0.9045 0.4548; 0.4629 0.8891 0.3828; 0.9785 0.0311 0.2908", "Hf": "0.0255 0.0656 0.7073; 0.5374 0.2558 0.6205; 0.0409 0.2375 0.5456; 0.5409 0.4045 0.4544; 0.0373 0.3862 0.3795; 0.5254 0.5763 0.2927"}}, "notes_on_the_results": {"doubts": ["It lies on another cut of the crystal than the one that breaks the fewest bonds, on which it ended higher or left its phase. Like films may lie on either cut, and a difference between them can be mainly due to that.", "The bare film that its change counts from lies on another cut of the crystal, so that change includes rearranging the film from one cut to the other."]}, "run_times": ["a crystal's r²SCAN+rVV10 relaxation in VASP, with steps from PET-MAD (12 atoms): 255 s on 16 vCPUs (AMD EPYC).", "a search of the faces with the learned potential PET-MAD, 5 runs (36 to 38 atoms): 109 to 163 s each on 16 vCPUs (AMD EPYC, Intel Xeon).", "a film's r²SCAN+rVV10 relaxation in VASP, with steps from PET-MAD, 7 runs (36 to 38 atoms): 315 to 1,080 s each on 16 vCPUs (AMD EPYC, Intel Xeon).", "relaxations with the learned potential PET-MAD, 6 runs (36 to 38 atoms): 15 to 42 s each on 8 vCPUs (AMD EPYC, Intel Xeon).", "a film's single points in VASP, in r²SCAN+rVV10, r²SCAN, PBEsol and the LDA, with Bader's charges by critic2, 2 runs (36 to 38 atoms): 431 to 462 s each on 16 vCPUs (Intel Xeon).", "a film's one-shot HSE06 single point in VASP, after one in r²SCAN+rVV10, 2 runs (36 to 38 atoms): 360 to 462 s each on 16 vCPUs (AMD EPYC, Intel Xeon).", "a film's HSE06 single point in VASP, after one in r²SCAN+rVV10, 2 runs (36 to 38 atoms): 2,430 to 2,722 s each on 32 vCPUs (AMD EPYC).", "a crystal's single points in VASP, in r²SCAN+rVV10, r²SCAN, PBEsol and the LDA, with Bader's charges by critic2 (12 atoms): 189 s on 8 vCPUs (AMD EPYC).", "a crystal's one-shot HSE06 single point in VASP, after one in r²SCAN+rVV10, 2 runs (12 atoms): 116 to 210 s each on 8 vCPUs (AMD EPYC).", "a crystal's HSE06 single point in VASP, after one in r²SCAN+rVV10 (12 atoms): 523 s on 16 vCPUs (Intel Xeon).", "a crystal's single points in VASP, in r²SCAN+rVV10, r²SCAN, PBEsol and the LDA, with Bader's charges by critic2 (12 atoms): 322 s on 16 vCPUs (AMD EPYC).", "a crystal's HSE06 single point in VASP, after one in r²SCAN+rVV10 (12 atoms): 929 s on 32 vCPUs (AMD EPYC).", "a molecule's r²SCAN+rVV10 relaxation in VASP, and its single points in the other functionals, 2 runs (2 to 3 atoms): 239 to 457 s each on 16 vCPUs (AMD EPYC)."]}